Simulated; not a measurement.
{"formula": "HfV2O7", "space_group": "Pa-3", "property": "shifts of the vibrations at Γ with pressure", "method": {"name": "harmonic modes at Γ, from force constants by perturbation theory in r²SCAN, in cells with 2% less and more volume, with the shape and atoms relaxed", "program": "The DFT code, with our own scripts for the modes and their slopes", "known_error": "In our tests on 14 insulators without moments, half of 62 measured slopes, all under 10 cm⁻¹ per GPa, were met within 0.4, and nine in ten within 1.1."}, "notes": ["A Grüneisen parameter is −d ln ν/d ln V, and a slope is that times the frequency over the bulk modulus, both at zero pressure and 0 K.", "Under 50 cm⁻¹ neither a Grüneisen parameter nor a slope counts as a value, since a small error in the forces can change them much.", "In our tests, two codes' Grüneisen parameters differed by up to 0.15 for lines above 170 cm⁻¹, and mostly by up to 0.4 for those from 90 to 150, and none under 90 was compared. For a line near 90 cm⁻¹ that pressure softens fast, they were −5.9 and −4.4.", "Polar modes are taken at their transverse frequencies.", "The values leave out spin–orbit coupling.", "The remaining notes are on the crystal's structure and ground state.", "In our tests on thirteen oxides of pentavalent V, the gap in r²SCAN was from 13% narrower than the measured one to 30% wider, and more often wider."], "caution": "Some of these results are doubtful; see the notes after them.", "values": {"highest_mode_slope_cm-1_per_GPa": 9.2, "highest_mode_gruneisen_parameter": 0.69, "least_gruneisen_parameter_of_modes_from_50_cm-1": null, "modes": [{"frequency_cm-1": 47, "symmetry": "Eu", "allowed_in": "neither Raman nor infrared", "gruneisen_parameter": null, "slope_cm-1_per_GPa": null, "kinetic_energy_and_motion": "Hf 43%, O 43%"}, {"frequency_cm-1": 50, "symmetry": "Tu", "allowed_in": "infrared", "gruneisen_parameter": null, "slope_cm-1_per_GPa": null, "kinetic_energy_and_motion": "Hf 39%, O 38%, V 22%"}, {"frequency_cm-1": 54, "symmetry": "Au", "allowed_in": "neither Raman nor infrared", "gruneisen_parameter": -5.8, "slope_cm-1_per_GPa": -3.9, "kinetic_energy_and_motion": "O 42%, V 30%, Hf 28%"}, {"frequency_cm-1": 72, "symmetry": "Tu", "allowed_in": "infrared", "gruneisen_parameter": -5.4, "slope_cm-1_per_GPa": -4.9, "kinetic_energy_and_motion": "O 61%, V 22%, Hf 16%"}, {"frequency_cm-1": 90, "symmetry": "Au", "allowed_in": "neither Raman nor infrared", "gruneisen_parameter": -8.5, "slope_cm-1_per_GPa": -9.7, "kinetic_energy_and_motion": "O 67%, V 20%"}, {"frequency_cm-1": 92, "symmetry": "Tu", "allowed_in": "infrared", "gruneisen_parameter": -6.3, "slope_cm-1_per_GPa": -7.4, "kinetic_energy_and_motion": "O 77%; bends V₂O₇ groups"}, {"frequency_cm-1": 103, "symmetry": "Eu", "allowed_in": "neither Raman nor infrared", "gruneisen_parameter": -3.8, "slope_cm-1_per_GPa": -5.0, "kinetic_energy_and_motion": "O 67%, Hf 24%; bends V₂O₇ groups"}, {"frequency_cm-1": 108, "symmetry": "Tg", "allowed_in": "Raman", "gruneisen_parameter": null, "slope_cm-1_per_GPa": null, "kinetic_energy_and_motion": "O 100%; turns V₂O₇ groups"}, {"frequency_cm-1": 115, "symmetry": "Tu", "allowed_in": "infrared", "gruneisen_parameter": -2.8, "slope_cm-1_per_GPa": -4.0, "kinetic_energy_and_motion": "O 51%, Hf 40%"}, {"frequency_cm-1": 145, "symmetry": "Tu", "allowed_in": "infrared", "gruneisen_parameter": -3.2, "slope_cm-1_per_GPa": -6.0, "kinetic_energy_and_motion": "O 76%, Hf 22%; bends V₂O₇ groups"}, {"frequency_cm-1": 169, "symmetry": "Tg", "allowed_in": "Raman", "gruneisen_parameter": -1.1, "slope_cm-1_per_GPa": -2.5, "kinetic_energy_and_motion": "O 96%; turns V₂O₇ groups"}, {"frequency_cm-1": 172, "symmetry": "Tu", "allowed_in": "infrared", "gruneisen_parameter": 0.81, "slope_cm-1_per_GPa": 1.8, "kinetic_energy_and_motion": "Hf 58%, O 41%"}, {"frequency_cm-1": 191, "symmetry": "Ag", "allowed_in": "Raman", "gruneisen_parameter": null, "slope_cm-1_per_GPa": null, "kinetic_energy_and_motion": "O 92%"}, {"frequency_cm-1": 201, "symmetry": "Au", "allowed_in": "neither Raman nor infrared", "gruneisen_parameter": 0.56, "slope_cm-1_per_GPa": 1.4, "kinetic_energy_and_motion": "Hf 55%, O 45%"}, {"frequency_cm-1": 203, "symmetry": "Eg", "allowed_in": "Raman", "gruneisen_parameter": -0.82, "slope_cm-1_per_GPa": -2.1, "kinetic_energy_and_motion": "O 73%, V 27%"}, {"frequency_cm-1": 209, "symmetry": "Tg", "allowed_in": "Raman", "gruneisen_parameter": -1.01, "slope_cm-1_per_GPa": -2.7, "kinetic_energy_and_motion": "O 80%, V 20%; bends V₂O₇ groups"}, {"frequency_cm-1": 210, "symmetry": "Tu", "allowed_in": "infrared", "gruneisen_parameter": 1.43, "slope_cm-1_per_GPa": 3.8, "kinetic_energy_and_motion": "O 53%, Hf 35%"}, {"frequency_cm-1": 214, "symmetry": "Eu", "allowed_in": "neither Raman nor infrared", "gruneisen_parameter": 1.23, "slope_cm-1_per_GPa": 3.4, "kinetic_energy_and_motion": "O 58%, Hf 28%"}, {"frequency_cm-1": 232, "symmetry": "Tu", "allowed_in": "infrared", "gruneisen_parameter": 1.07, "slope_cm-1_per_GPa": 3.2, "kinetic_energy_and_motion": "O 65%, Hf 18%, V 17%; shifts V₂O₇ groups"}, {"frequency_cm-1": 236, "symmetry": "Ag", "allowed_in": "Raman", "gruneisen_parameter": -0.28, "slope_cm-1_per_GPa": -0.8, "kinetic_energy_and_motion": "O 96%; turns V₂O₇ groups"}, {"frequency_cm-1": 247, "symmetry": "Tg", "allowed_in": "Raman", "gruneisen_parameter": 0.82, "slope_cm-1_per_GPa": 2.6, "kinetic_energy_and_motion": "O 79%, V 21%; turns V₂O₇ groups"}, {"frequency_cm-1": 264, "symmetry": "Eg", "allowed_in": "Raman", "gruneisen_parameter": -0.26, "slope_cm-1_per_GPa": -0.9, "kinetic_energy_and_motion": "O 92%; bends V₂O₇ groups"}, {"frequency_cm-1": 269, "symmetry": "Tg", "allowed_in": "Raman", "gruneisen_parameter": -1.09, "slope_cm-1_per_GPa": -3.7, "kinetic_energy_and_motion": "O 76%, V 24%; bends V₂O₇ groups"}, {"frequency_cm-1": 276, "symmetry": "Tg", "allowed_in": "Raman", "gruneisen_parameter": -0.11, "slope_cm-1_per_GPa": -0.4, "kinetic_energy_and_motion": "O 73%, V 27%; bends V₂O₇ groups"}, {"frequency_cm-1": 304, "symmetry": "Tu", "allowed_in": "infrared", "gruneisen_parameter": -0.49, "slope_cm-1_per_GPa": -1.9, "kinetic_energy_and_motion": "O 99%; bends V₂O₇ groups"}, {"frequency_cm-1": 308, "symmetry": "Tu", "allowed_in": "infrared", "gruneisen_parameter": -0.35, "slope_cm-1_per_GPa": -1.4, "kinetic_energy_and_motion": "O 98%; bends V₂O₇ groups"}, {"frequency_cm-1": 310, "symmetry": "Eu", "allowed_in": "neither Raman nor infrared", "gruneisen_parameter": -0.48, "slope_cm-1_per_GPa": -1.9, "kinetic_energy_and_motion": "O 97%; bends V₂O₇ groups"}, {"frequency_cm-1": 354, "symmetry": "Tu", "allowed_in": "infrared", "gruneisen_parameter": 0.91, "slope_cm-1_per_GPa": 4.1, "kinetic_energy_and_motion": "O 67%, V 29%; bends V₂O₇ groups"}, {"frequency_cm-1": 360, "symmetry": "Tu", "allowed_in": "infrared", "gruneisen_parameter": 0.76, "slope_cm-1_per_GPa": 3.5, "kinetic_energy_and_motion": "O 70%, V 24%; bends V₂O₇ groups"}, {"frequency_cm-1": 361, "symmetry": "Au", "allowed_in": "neither Raman nor infrared", "gruneisen_parameter": 0.71, "slope_cm-1_per_GPa": 3.3, "kinetic_energy_and_motion": "O 70%, V 27%; bends V₂O₇ groups"}, {"frequency_cm-1": 362, "symmetry": "Eu", "allowed_in": "neither Raman nor infrared", "gruneisen_parameter": 0.9, "slope_cm-1_per_GPa": 4.2, "kinetic_energy_and_motion": "O 71%, V 26%; bends V₂O₇ groups"}, {"frequency_cm-1": 368, "symmetry": "Eg", "allowed_in": "Raman", "gruneisen_parameter": 0.99, "slope_cm-1_per_GPa": 4.6, "kinetic_energy_and_motion": "O 65%, V 35%; bends V₂O₇ groups"}, {"frequency_cm-1": 377, "symmetry": "Tu", "allowed_in": "infrared", "gruneisen_parameter": 0.76, "slope_cm-1_per_GPa": 3.6, "kinetic_energy_and_motion": "O 71%, V 27%; bends V₂O₇ groups"}, {"frequency_cm-1": 387, "symmetry": "Tg", "allowed_in": "Raman", "gruneisen_parameter": 0.94, "slope_cm-1_per_GPa": 4.6, "kinetic_energy_and_motion": "O 75%, V 25%; bends V₂O₇ groups"}, {"frequency_cm-1": 401, "symmetry": "Tg", "allowed_in": "Raman", "gruneisen_parameter": 0.91, "slope_cm-1_per_GPa": 4.7, "kinetic_energy_and_motion": "O 57%, V 43%; bends V₂O₇ groups"}, {"frequency_cm-1": 502, "symmetry": "Ag", "allowed_in": "Raman", "gruneisen_parameter": 0.38, "slope_cm-1_per_GPa": 2.5, "kinetic_energy_and_motion": "V 81%, O 19%; stretches V–O symmetrically"}, {"frequency_cm-1": 509, "symmetry": "Tg", "allowed_in": "Raman", "gruneisen_parameter": 0.4, "slope_cm-1_per_GPa": 2.6, "kinetic_energy_and_motion": "V 76%, O 24%; stretches V–O symmetrically"}, {"frequency_cm-1": 738, "symmetry": "Au", "allowed_in": "neither Raman nor infrared", "gruneisen_parameter": 1.1, "slope_cm-1_per_GPa": 10.4, "kinetic_energy_and_motion": "O 77%, V 22%; stretches V–O"}, {"frequency_cm-1": 739, "symmetry": "Tu", "allowed_in": "infrared", "gruneisen_parameter": 0.98, "slope_cm-1_per_GPa": 9.2, "kinetic_energy_and_motion": "O 77%, V 23%; stretches V–O"}, {"frequency_cm-1": 808, "symmetry": "Tu", "allowed_in": "infrared", "gruneisen_parameter": 0.88, "slope_cm-1_per_GPa": 9.1, "kinetic_energy_and_motion": "O 65%, V 35%; stretches V–O antisymmetrically"}, {"frequency_cm-1": 814, "symmetry": "Eu", "allowed_in": "neither Raman nor infrared", "gruneisen_parameter": 0.84, "slope_cm-1_per_GPa": 8.7, "kinetic_energy_and_motion": "O 64%, V 36%; stretches V–O antisymmetrically"}, {"frequency_cm-1": 818, "symmetry": "Eg", "allowed_in": "Raman", "gruneisen_parameter": 1.01, "slope_cm-1_per_GPa": 10.5, "kinetic_energy_and_motion": "O 70%, V 30%; stretches V–O antisymmetrically"}, {"frequency_cm-1": 819, "symmetry": "Tu", "allowed_in": "infrared", "gruneisen_parameter": 1.01, "slope_cm-1_per_GPa": 10.6, "kinetic_energy_and_motion": "O 64%, V 35%; stretches V–O antisymmetrically"}, {"frequency_cm-1": 831, "symmetry": "Tg", "allowed_in": "Raman", "gruneisen_parameter": 1.01, "slope_cm-1_per_GPa": 10.6, "kinetic_energy_and_motion": "O 70%, V 30%; stretches V–O antisymmetrically"}, {"frequency_cm-1": 989, "symmetry": "Tg", "allowed_in": "Raman", "gruneisen_parameter": 0.83, "slope_cm-1_per_GPa": 10.4, "kinetic_energy_and_motion": "O 92%; stretches V–O symmetrically"}, {"frequency_cm-1": 993, "symmetry": "Au", "allowed_in": "neither Raman nor infrared", "gruneisen_parameter": 0.49, "slope_cm-1_per_GPa": 6.2, "kinetic_energy_and_motion": "O 99%; stretches V–O"}, {"frequency_cm-1": 999, "symmetry": "Tu", "allowed_in": "infrared", "gruneisen_parameter": 0.45, "slope_cm-1_per_GPa": 5.7, "kinetic_energy_and_motion": "O 98%; stretches V–O"}, {"frequency_cm-1": 1027, "symmetry": "Ag", "allowed_in": "Raman", "gruneisen_parameter": 0.78, "slope_cm-1_per_GPa": 10.3, "kinetic_energy_and_motion": "O 94%; stretches V–O symmetrically"}, {"frequency_cm-1": 1055, "symmetry": "Tg", "allowed_in": "Raman", "gruneisen_parameter": 0.69, "slope_cm-1_per_GPa": 9.2, "kinetic_energy_and_motion": "O 80%, V 20%; stretches V–O antisymmetrically"}], "bulk_modulus_GPa": 79}, "structure": {"cell": {"a": 8.874}, "sites": [["Hf", "4a", 0, 0, 0], ["V", "8c", 0.3854, 0.3854, 0.3854], ["O", "4b", 0.5, 0.5, 0.5], ["O", "24d", 0.0634, 0.7039, 0.4078]], "relaxed_in": "r²SCAN", "starting_structure": "a calculated one from the Materials Project"}, "ground_state": {"method": "r²SCAN", "program": "dft", "energy_above_hull_meV_per_atom": 0, "magnetic_order": "none"}, "notes_on_the_results": {"notes": ["The lines at 108 and 191 cm⁻¹ move too unevenly on the two sides to have a single slope. Squeezing and stretching give Grüneisen parameters of −2.66 and −5.31 at 108 cm⁻¹; 0.66 and −0.22 at 191 cm⁻¹. Any other figure for such a line is the mean of the two sides', and counts as no value.", "In its harmonic spectrum, by frozen waves, a mode at Γ or on the zone's boundary is too soft, beside the calculation's noise, to be sure of its frequency or that it's real."]}, "run_times": {"this_property": ["r²SCAN relaxation in a fixed cell, 3 runs (40 atoms, 54 k-points): from 21 s (2 steps) to 52 s (4 steps) on 16 vCPUs (AMD EPYC), summing to 1.7 min.", "r²SCAN DFPT Γ-point phonons with their ground state, 3 runs (40 atoms, 3×3×3 k-mesh): 2.3 to 2.7 min each on 16 vCPUs (AMD EPYC), summing to 7.5 min.", "Together these used 2.4 vCPU-hours."]}}